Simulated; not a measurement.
{"formula": "CdSnAs1.25P0.75", "space_group": "I-42d", "property": "random alloy", "of": {"alloy": "CdSn(As1-xPx)2", "x": 0.375}, "method": {"name": "r²SCAN+rVV10 on a special quasirandom cell of 80 atoms, at 0 K and without the entropy of mixing; the gap is HSE06's without spin–orbit coupling, self-consistent on one k-point, plus what a dense mesh adds in the end members, and with degenerate band edges averaged", "program": "The DFT code, and icet 4.0 for the arrangement", "known_error": "In our tests on 14 alloys of tetrahedral semiconductors, the gap (with spin–orbit coupling, where that was calculated) was on average 0.2 eV narrower than the measured one (mostly at low temperature); and six alloys' interaction parameters lay on average 0.03 eV from those fitted to phase diagrams, usually above."}, "notes": ["The distances are means over each shared site's 4 nearest atoms."], "structure": {"cell": {"a": 6.036, "c": 11.808}, "sites": [["Cd", "4a", 0, 0, 0], ["Sn", "4b", 0, 0, 0.5], [{"As": 0.625, "P": 0.375}, "8d", 0.2549, 0.25, 0.125]], "relaxed_in": "r²SCAN+rVV10", "starting_structure": "one between the relaxed CdSnAs2 and CdSnP2, both begun in the structure of CdSnAs2, which is a calculated one from the Materials Project"}, "values": {"band_gap_eV": 0.6, "band_gap_with_spin_orbit_eV": null, "gap_type": "direct", "valence_top_at": "Γ", "conduction_bottom_at": "Γ", "bowing_at_this_x_eV": null, "end_members_gaps_in_this_structure_eV": {"CdSnAs2": 0.27, "CdSnP2": 1.2}, "mixing_energy_meV_per_atom": 3.0, "interaction_parameter_eV_per_shared_site": 0.025, "formation_energy_eV_per_atom": -0.172, "density_g_per_cm3": 5.37, "volume_Å3_per_atom": 26.89, "volume_above_vegards_law_percent": -0.1, "mean_nearest_neighbour_distances_Å": {"Cd–As": 2.64, "Cd–P": 2.57, "Sn–As": 2.61, "Sn–P": 2.53}}, "ground_state": {"method": "r²SCAN+rVV10", "program": "dft", "energy_above_hull_meV_per_atom": 3}, "notes_on_the_results": {"notes": ["The gap with spin–orbit coupling has no value, since the coupling was calculated in r²SCAN+rVV10, whose gap is too small here, beside the coupling's strength in these elements, for its change to be carried over safely to HSE06.", "The bowing has no value, since CdSnAs2's gap is so narrow that its bands may be inverted. Taken as they stand, the gaps would give 0.09 eV.", "The structure is the supercell's average, in CdSnAs2's symmetry, and the atoms lie up to 0.15 Å from its sites. A learned potential took the relaxation's first steps, and DFT finished it.", "The formation energy is relative to hcp Cd, grey Sn, black P (measured enthalpies usually start from red P or else from white P, which lies higher) and grey As."]}, "run_times": {"this_property": ["r²SCAN+rVV10 single point, 4 runs (8 atoms): from 13 s (36 k-points, spin-polarised) to 29 s (432 k-points) on 4 vCPUs (Intel Xeon), summing to 80 s.", "r²SCAN+rVV10 relaxation (8 atoms, 75 k-points, 5 steps): 15 s on 4 vCPUs (Intel Xeon).", "r²SCAN+rVV10 relaxation (8 atoms, 200 k-points, 3 steps): 16 s on 16 vCPUs (Intel Xeon).", "r²SCAN+rVV10 single point with band energies, 2 runs (8 atoms, 200 k-points): 14 s (bands at 112 k-points) and 22 s (bands at 301 k-points) on 16 vCPUs (Intel Xeon).", "r²SCAN+rVV10 single point with band energies, 5 runs: from 10 s (8 atoms, 200 k-points, bands at 3 k-points) to 2.6 min (80 atoms, 1 k-point, bands at 5 k-points) on 4 vCPUs (Intel Xeon), summing to 3.5 min.", "r²SCAN+rVV10 single point with density of states (8 atoms, 75 k-points, 600-point k-mesh for the density of states): 29 s on 4 vCPUs (Intel Xeon).", "r²SCAN+rVV10+SOC single point with density of states (8 atoms, 75 k-points, 600-point k-mesh for the density of states): 40 s on 16 vCPUs (AMD EPYC).", "r²SCAN+rVV10+SOC single point with band energies, 2 runs: 23 s (8 atoms, 75 k-points, bands at 9 k-points) and 4.6 min (80 atoms, 1 k-point, bands at 1 k-point) on 16 vCPUs (Intel Xeon).", "r²SCAN+rVV10+SOC single point with band energies, 2 runs (8 atoms, 10 k-points, bands at 2 k-points): 26 to 41 s each on 4 vCPUs (Intel Xeon).", "The learned potential PET-MAD, first guess at the structure, which DFT may not use (8 atoms): 12 s on 4 vCPUs (AMD EPYC).", "r²SCAN+rVV10 single point, 5 runs (8 atoms): from 9 s (75 k-points, spin-polarised) to 16 s (80 k-points) on 4 vCPUs (AMD EPYC), summing to 62 s.", "r²SCAN+rVV10 relaxation (8 atoms, 5×5×5 k-mesh, 5 steps): 16 s on 4 vCPUs (AMD EPYC).", "r²SCAN+rVV10 relaxation (80 atoms, 2×2×2 k-mesh, 4 steps): 1.9 min on 16 vCPUs (AMD EPYC).", "r²SCAN+rVV10 single point with band energies, 2 runs (8 atoms, 147 k-points): 9 s (bands at 3 k-points) and 20 s (bands at 70 k-points) on 4 vCPUs (AMD EPYC).", "The learned potential PET-MAD, relaxations of the shaken end members, with the choice of their supercell (80 atoms): 76 s on 4 vCPUs (AMD EPYC).", "HSE06 single point with band energies, 2 runs (8 atoms, 75 k-points, bands at 2 k-points): 65 s to 3.4 min each on 4 vCPUs (Intel Xeon).", "HSE06 single point with band energies, 2 runs (8 atoms, 10 k-points, bands at 2 k-points): 29 to 40 s each on 16 vCPUs (Intel Xeon).", "icet and the learned potential PET-MAD, search for a special quasirandom structure, and its relaxation to start DFT from (80 atoms): 1.8 min on 4 vCPUs (AMD EPYC).", "HSE06 single point with unfolded bands (80 atoms, 1 k-point, bands at 1 k-point): 9.3 min on 32 vCPUs (AMD EPYC).", "HSE06 single point with unfolded bands (80 atoms, 1 k-point, bands at 1 k-point): 8.4 min on 60 vCPUs (Intel Xeon).", "Together these used 17 vCPU-hours.", "Of these, the runs added for a random alloy's supercell (methods run: r²SCAN+rVV10, a learned potential, HSE06, r²SCAN+rVV10+SOC) used 17 vCPU-hours.", "A calculation may also rest on runs that weren't added for it.", "Its runs, timed or not, include those on its pure end members."]}}